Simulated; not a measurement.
{"formula": "CaPtO3", "space_group": "Cmcm", "property": "Bader charges", "method": {"name": "r²SCAN, with Bader's analysis of the density", "program": "our DFT code", "known_error": "In our tests on over 100 crystals, our DFT code's and VASP's mean charges of an element differed by 0.01 e in the median, and by about 0.3 e at most, in perchlorates, where our DFT code's match a calculation with all the electrons."}, "notes": ["A Bader charge is not an oxidation state: in a salt it's usually smaller, and in an alloy it also counts how the atoms share the space.", "Our own script averages the atoms' charges, and gives any maximum of the density on a bond between two like atoms of a non-metal or metalloid to those atoms.", "The values leave out spin–orbit coupling.", "The remaining notes are on the crystal's structure and ground state.", "The measured crystal that matches it was made under high pressure, and may be only metastable at normal pressure.", "In our tests on compounds of Rh, Ir, Pd, Pt or Au with oxygen or a halogen, the gap in r²SCAN was typically 30 to 50% narrower than HSE06's, which may itself be too wide."], "values": {"mean_charges_e": {"Ca": 1.59, "Pt": 1.55, "O": -1.05}, "mean_basin_volumes_Å3": {"Ca": 10.7, "Pt": 12.7, "O": 11.2}}, "structure": {"cell": {"a": 3.142, "b": 9.89, "c": 7.35}, "sites": [["Ca", "4c", 0, 0.2496, 0.25], ["Pt", "4a", 0, 0, 0], ["O", "4c", 0, 0.9169, 0.25], ["O", "8f", 0, 0.372, 0.5472]], "relaxed_in": "r²SCAN", "starting_structure": "a measured one from the Crystallography Open Database"}, "ground_state": {"method": "r²SCAN", "program": "our DFT code", "energy_above_hull_meV_per_atom": 0, "magnetic_order": "none"}, "run_times": {"this_property": ["Our DFT code, r²SCAN single point with Bader charges (10 atoms, 400 k-points): 7 s on 4 vCPUs (AMD EPYC)."]}}